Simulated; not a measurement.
{"material": "amorphous Si₃N₄", "defect": "As in place of Si", "method": "These results are calculated by density functional theory, in the hybrid HSE06 unless a key names another functional. The film is modelled by 6 periodic cells, with no surface, which were chosen from 32 for a low energy, a wide gap and few dangling bonds. First learned NEP potentials quenched them from the melt at about 20 K/ps and a chosen density, with springs against gas molecules, and the learned PET-MAD-S 1.6 annealed those. r²SCAN then aged each by keeping whichever of over 100 local disturbances lowered it, and r²SCAN+rVV10 relaxed it to zero stress. Plain r²SCAN then relaxed its atoms once more. Each site is a random Si atom of a cell. The film only relaxes about the defect, and isn't melted or annealed with it, so an impurity that was there during growth may be bonded otherwise. Our plane-wave PAW DFT code relaxed each charge at fixed volume and spin, first in r²SCAN (500 eV) from distorted starts and from the neighbouring charges' structures, and then in HSE06 (450 eV) from the best of those, at Γ. Spin–orbit coupling and zero-point motion are left out. Charged cells have Kumagai and Oba's correction, and vertical levels that of Gake et al., both in our own code, with the film's dielectric constants from perturbation theory in r²SCAN, at Γ in one to three of its cells.", "known_error": "In our tests, mostly on vacancies, H and main-group guests in oxides and nitrides, a site's thermodynamic level in HSE06 moved by 0.05 eV in VASP at the same structures (root mean square), by 0.2 in a cell four times as large, and by 0.2 with 60% more starts, which moved a mean of six sites by 0.1. Most hardly moved, and a few by 1 eV or more. Those starts moved HSE06's vertical levels by 0.4 eV, and formation energies in both HSE06 and r²SCAN by 0.2, apart from two sites in Si₃N₄. Where we compared them, HSE06's gaps of such cells lay from about 1.5 eV under measured ones (SiO₂ and AlN) to about 1 over (Nb₂O₅), so whether a level near an edge is in a real film's gap isn't settled.", "check_against_measurements": "We found no measured level of an identified defect in an amorphous nitride. In HSE06, eleven vertical levels in amorphous oxides were 0.9 eV from measured absorption, photoemission and detrapping energies (root mean square), which misses our bar of 0.6, though an absorption also has the attraction that these leave out. The error in a change was 1.2 eV, against 2.1 for predicting none. HSE06's thermodynamic levels in two silicate glasses failed against redox potentials in melts: under 80% of pairs were in order, and changes were worse than predicting none. A melt compensates each charge and these cells don't, and the errors follow the defect's charge, by about 1 eV for each unit.", "definitions": "A level is the Fermi level at which two relaxed charges are equal in energy, whatever barrier lies between them. A vertical level keeps the atoms of its first charge, and has no attraction between electron and hole. Each method's edges are its own highest filled and lowest empty levels of the same cell with nothing added. They can be tail states, and they and the film's own traps can lie on the miscoordinated atoms that a fast quench leaves. U is the level at which a charge gains an electron less that at which it loses one. It is given only at sites where every carrier is on or beside the defect, and the spin on the As changes in both steps with no bond between anions made or broken, so its mean needn't be the difference of the mean levels. A carrier counts as spread if under about half of it lies in a sphere of 15 atoms' volume. So small a cell can't hold a shallow, hydrogen-like state. A state with no unpaired electron is spin-restricted. Each method has its own state of each charge, which is the lowest that it found, except that one with a spread carrier has to be 0.7 eV lower to count, and one with a carrier trapped elsewhere 0.5 eV. Charges that weren't tried can be lower, as the film itself can trap further carriers. A bond is any contact within 0.45 Å of the covalent radii's sum that no third atom bridges at over 80°. Formation energies have the Fermi level at the method's own valence edge, and exchange atoms with black As and Si. They leave out what the glass itself gained, where undoing the defect shows a gain. If the As held all the change, its formal valence would be the charge plus 4. An atom's spin or share is that in its Voronoi cell.", "charges_tried": ["+1", "0", "−1"], "site": "2 of 6", "place_angstrom": [5.98, 5.63, 1.19], "bonds_of_the_Si_that_was_there_in_r2scan": "N at 1.72, N at 1.73, N at 1.75, N at 1.76 Å", "the_host_cells_atoms_by_number_of_bonds_in_r2scan": {"N": {"2": 1, "3": 60, "4": 3}, "Si": {"4": 46, "5": 2}}, "structure_before_relaxing_made_from_the_r2scan_host": {"lattice_angstrom": [[10.619, -0.158, -0.106], [-0.158, 10.69, -0.141], [-0.106, -0.141, 10.479]], "positions_angstrom": {"N1": [0.55, 4.46, 7.62], "N2": [4.6, 6.64, 1.6], "N3": [0.06, 0.04, 9.48], "N4": [8.17, 7.61, 5.54], "N5": [5.01, 1.41, 7.91], "N6": [9.99, 6.92, 7.73], "N7": [3.79, 0.19, 2.84], "N8": [1.54, 6.43, 2.78], "N9": [5.34, 2.45, 2.53], "N10": [9.63, 4.79, 9.61], "N11": [8.57, 9.39, 0.23], "N12": [2.85, 2.61, 3.83], "N13": [8.96, 4.4, 1.33], "N14": [6.06, 8.9, 1.23], "N15": [9.39, 5.34, 3.94], "N16": [0.97, 1.73, 7.36], "N17": [8.9, 1.53, 7.37], "N18": [7.3, 2.91, 9.3], "N19": [1.65, 4.62, 5.12], "N20": [2.07, 8.1, 8.61], "N21": [0.48, 9.07, 1.73], "N22": [0.34, 3.34, 2.8], "N23": [2.88, 5.61, 7.9], "N24": [4.03, 3.67, 6.18], "N25": [1.42, 6.94, 6.08], "N26": [4.28, 9.87, 5.14], "N27": [3.47, 9.45, 0.34], "N28": [5.15, 1.53, 4.97], "N29": [1.36, 10.52, 4.1], "N30": [-0.05, 8.21, 4.43], "N31": [8.09, 2.64, 3.16], "N32": [10.11, 2.69, 4.92], "N33": [9.4, 1.93, 0.3], "N34": [3.03, 3.09, 8.62], "N35": [6.72, 2.96, 6.47], "N36": [8.3, 8.12, 2.8], "N37": [1.63, 1.11, 1.49], "N38": [6.93, 7.29, 7.66], "N39": [3.98, 5.3, 3.74], "N40": [2.85, 8.22, 4.15], "N41": [4.43, 7.19, 9.51], "N42": [4.89, 9.41, 8.45], "N43": [5.58, 4.73, 8.1], "N44": [5.77, 7.71, 4.06], "N45": [2.2, 6.57, 0.4], "N46": [4.1, 1.62, 0.25], "N47": [9.72, 0.06, 5.54], "N48": [6.36, 5.55, 5.37], "N49": [7.35, 0.08, 9.34], "N50": [6.81, -0.2, 6.52], "N51": [6.74, 5.3, 2.7], "N52": [0.83, 9.57, 6.78], "N53": [9.88, 0.44, 2.74], "N54": [7.0, 0.95, 1.13], "N55": [2.98, 3.95, 1.55], "N56": [4.83, 7.48, 6.45], "N57": [7.17, 5.92, -0.07], "N58": [9.87, 6.99, 0.83], "N59": [8.34, 4.55, 7.32], "N60": [5.41, 4.22, 0.36], "N61": [8.78, 9.35, 7.65], "N62": [2.68, 0.18, 8.81], "N63": [6.59, 10.54, 3.47], "N64": [0.72, 2.88, 10.04], "Si65": [0.19, 9.79, 5.16], "Si66": [4.62, 8.1, 0.63], "Si67": [0.58, 10.62, 2.52], "Si68": [3.36, 0.32, 1.18], "Si69": [1.91, 2.86, 2.38], "Si70": [5.16, 2.37, 6.41], "Si71": [6.01, 0.01, 8.06], "Si72": [3.22, 4.07, 4.69], "Si73": [8.54, 7.73, 7.23], "Si74": [5.89, 0.03, 5.09], "Si75": [6.84, 1.52, 2.72], "Si76": [4.31, 8.19, 5.04], "Si77": [7.69, 1.59, 10.31], "Si78": [8.51, -0.06, 6.72], "Si79": [5.6, 5.83, 3.87], "Si80": [3.21, 9.35, 9.07], "Si81": [0.13, 4.29, 4.31], "Si82": [1.45, 7.29, 4.33], "Si83": [6.7, 8.83, 2.92], "Si84": [3.69, 1.57, 9.02], "Si85": [9.71, 1.98, 3.33], "Si86": [8.93, 9.93, 9.21], "Si87": [9.95, 3.58, 0.15], "Si88": [8.23, 4.39, 2.87], "Si89": [1.65, 5.39, 6.66], "Si90": [4.47, 3.08, 1.15], "Si91": [3.94, 4.32, 7.79], "Si92": [1.3, 3.11, 8.44], "Si93": [10.22, 1.64, 6.21], "Si94": [6.99, 10.07, 0.37], "Si95": [4.25, 1.71, 3.57], "Si96": [9.39, 8.5, 1.46], "Si97": [3.05, 5.73, 2.02], "Si98": [9.09, 7.19, 4.14], "Si99": [6.51, 7.19, 5.89], "Si100": [0.37, 1.46, 0.15], "Si101": [1.14, 0.17, 8.07], "Si102": [8.85, 5.76, 0.32], "Si103": [7.93, 2.86, 7.65], "Si104": [2.77, 6.66, 9.3], "Si105": [0.94, 7.31, 1.36], "Si106": [5.31, 7.75, 8.09], "Si107": [6.71, 4.64, 6.7], "Si108": [2.96, 9.94, 4.0], "Si109": [6.38, 4.36, 9.57], "Si110": [0.9, 7.96, 7.35], "Si111": [9.78, 5.19, 8.0], "As112": [5.98, 5.63, 1.19]}}, "gap_in_hse06_ev": 4.48, "gap_in_r2scan_ev": 3.59, "levels": [{"charges": "+1/0", "above_valence_edge_in_hse06_ev": 2.34, "below_conduction_edge_in_hse06_ev": 2.14, "above_valence_edge_in_r2scan_ev": 1.56}, {"charges": "0/−1", "above_valence_edge_in_hse06_ev": 2.25, "below_conduction_edge_in_hse06_ev": 2.23, "above_valence_edge_in_r2scan_ev": 1.61}, {"charges": "+1/−1", "above_valence_edge_in_hse06_ev": 2.29, "below_conduction_edge_in_hse06_ev": 2.18, "above_valence_edge_in_r2scan_ev": 1.58}], "vertical_levels": [{"from_charge": "+1", "to_charge": "0", "above_valence_edge_in_hse06_ev": 3.97, "below_conduction_edge_in_hse06_ev": 0.51}, {"from_charge": "0", "to_charge": "+1", "above_valence_edge_in_hse06_ev": 0.83, "below_conduction_edge_in_hse06_ev": 3.64}, {"from_charge": "0", "to_charge": "−1", "above_valence_edge_in_hse06_ev": 3.45, "below_conduction_edge_in_hse06_ev": 1.03}, {"from_charge": "−1", "to_charge": "0", "above_valence_edge_in_hse06_ev": 1.2, "below_conduction_edge_in_hse06_ev": 3.28}], "u_by_charge_in_hse06_ev": {"0": -0.09}, "states_in_hse06": [{"charge": "+1", "unpaired_electrons": 0, "lowest_of_the_charges_tried_at_fermi_levels": "below 2.29 eV", "formation_energy_in_r2scan_ev": 3.67, "correction_included_in_hse06_ev": 0.31, "bonds_of_the_added_As": "N at 1.76, N at 1.78, N at 1.79, N at 1.80 Å", "unpaired_electrons_tried_in_either_method": [0], "starts": {"HSE06": 1, "r²SCAN": 7}, "largest_force_ev_per_angstrom": 0.04}, {"charge": "0", "unpaired_electrons": 1, "carriers": "on or beside the defect", "formation_energy_in_r2scan_ev": 5.23, "bonds_of_the_added_As": "N at 1.84, N at 1.86, N at 1.94, N at 1.99 Å", "atoms_with_most_spin": [{"atom": "As112", "spin": 0.31}, {"atom": "N57", "spin": 0.23, "from_the_added_atom_angstrom": 1.9, "bonds": "Si at 1.70, Si at 1.74, As at 1.94 Å"}, {"atom": "N2", "spin": 0.23, "from_the_added_atom_angstrom": 2.0, "bonds": "Si at 1.75, Si at 1.77, As at 1.99 Å"}], "unpaired_electrons_tried_in_either_method": [1], "starts": {"HSE06": 1, "r²SCAN": 11}, "largest_force_ev_per_angstrom": 0.007, "relaxed_positions_of_atoms_that_moved_over_0.15_angstrom": {"N2": [4.39, 6.79, 1.74], "N57": [7.35, 5.87, -0.31], "As112": [6.06, 5.9, 1.13]}}, {"charge": "−1", "unpaired_electrons": 0, "carriers": "on or beside the defect", "lowest_of_the_charges_tried_at_fermi_levels": "above 2.29 eV", "formation_energy_in_r2scan_ev": 6.83, "correction_included_in_hse06_ev": 0.12, "bonds_of_the_added_As": "N at 1.91, N at 1.91, N at 1.93 Å", "unpaired_electrons_tried_in_either_method": [0, 2], "starts": {"HSE06": 1, "r²SCAN": 18}, "largest_force_ev_per_angstrom": 0.026, "relaxed_positions_of_atoms_that_moved_over_0.15_angstrom": {"N2": [4.17, 6.99, 1.9], "N10": [9.81, 4.72, 9.61], "N45": [2.04, 6.57, 0.32], "N57": [7.42, 5.81, -0.37], "Si66": [4.48, 8.16, 0.75], "Si97": [3.02, 5.8, 2.18], "Si102": [8.98, 5.7, 0.25], "As112": [6.16, 6.02, 1.05]}}]}